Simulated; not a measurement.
{"formula": "LaCuSn", "space_group": "P6_3/mmc", "property": "Mössbauer parameters", "of": {"nucleus": "119Sn"}, "method": {"name": "r²SCAN", "program": "dft", "known_error": "In our tests its isomer shifts missed 27 measured ones by 0.12 mm/s on average, and its splittings were typically a quarter off, and too large for tin(II)."}, "notes": ["The parameters are for atoms at rest. The splitting has the sign of eQVzz, for the excited nucleus's tabulated quadrupole moment Q of −132 mb (Stone, IAEA, INDC(NDS)-0833, 2021).", "The isomer shift is against CaSnO₃ or SnO₂, from the density at the nucleus by a straight line that is fitted to measured shifts. How well it ranks similar crystals hasn't been tested.", "Spin–orbit coupling is left out, which can move the gradients at and beside Sn. In our tests it moved some heavy elements' by next to nothing, and Bi's in Bi₂Se₃ by over half."], "caution": "The crystal's structure or ground state is in some doubt; see the notes after the results.", "structure": {"cell": {"a": 4.559, "c": 8.391}, "sites": [["La", "2a", 0, 0, 0], ["Cu", "2c", "1/3", "2/3", 0.25], ["Sn", "2d", "1/3", "2/3", 0.75]], "relaxed_in": "r²SCAN", "starting_structure": "a calculated one from the Materials Project"}, "values": {"sites": {"Sn": {"isomer_shift_mm_per_s": 1.71, "quadrupole_splitting_mm_per_s": 0.25, "Vzz_1e21_V_per_m2": -3.04, "asymmetry": 0, "Vzz_axis": "along c"}}}, "ground_state": {"method": "r²SCAN", "program": "dft", "energy_above_hull_meV_per_atom": 0, "magnetic_order": "none"}, "notes_on_the_results": {"notes": ["By Löwdin's projections, Sn's valence shell holds 1.40 s and 3.44 p electrons, of which the p orbital along the axis of Vzz holds 1.19 electrons, and the two across it 1.12 each on average. These counts move charge from anions to cations, so they compare only between sites with like neighbours, and to about 0.03 electron. So small an imbalance says little about the gradient. In a few test crystals an s electron was worth about +3.6 mm/s of shift, and a p electron −0.4.", "The remaining notes are on the crystal's structure and ground state.", "Learned potentials relaxed some other structures of this formula and put them higher, and DFT didn't calculate them, so one may still be lower."]}, "run_times": {"this_property": ["r²SCAN single point with electric field gradients (6 atoms, 3,240 k-points): 6 s on 16 vCPUs (AMD EPYC).", "r²SCAN single point with electric field gradients (6 atoms, 1,568 k-points): 16 s on 4 vCPUs (AMD EPYC).", "r²SCAN single point (6 atoms, 726 k-points): 8 s on 4 vCPUs (AMD EPYC).", "Together these used 3.2 vCPU-minutes."]}}